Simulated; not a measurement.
{"formula": "CrTiN2", "space_group": "R-3m", "property": "magnetocrystalline anisotropy and orbital moments", "method": {"name": "r²SCAN with spin–orbit coupling, in the projected form, by second variation, summed by tetrahedra", "program": "dft", "known_error": "On 20 ferromagnetic metals in our tests, given their measured structures and orders, it had the measured easy direction for 16 and the anisotropy constant within a factor of two for 10, but another order can reverse its sign. r²SCAN has no unique form for spins that can tilt. On 60 random magnets with small cells, in the DFT code but with smearing, older PAW data and coarser k-meshes, the spin–orbit part in its multicollinear form, which we trust less, differed from the projected form's by a median of 21%, and had the other sign for 6. In the projected form, second variation came within 10% of self-consistent runs for 56 of the 58 of those that had both."}, "notes": ["The anisotropy is for 0 K, and includes the dipolar energy. We haven't tested the orbital moments against measurements.", "The remaining notes are on the crystal's structure and ground state.", "r²SCAN can give a metal moments that are too large, or that the real one lacks, and can choose the wrong order."], "structure": {"cell": {"a": 2.993, "c": 14.196}, "sites": [["Cr", "3a", 0, 0, 0], ["Ti", "3b", 0, 0, 0.5], ["N", "6c", 0, 0, 0.252]], "relaxed_in": "r²SCAN", "starting_structure": "a calculated one from the Materials Project"}, "values": {"anisotropy_constant_MJ_per_m3": -0.44, "anisotropy_energy_meV_per_magnetic_atom": -0.1, "easy_plane_at_right_angles_to": "c", "direction_is_clear_of_the_k_point_error": true, "field_that_turns_it_out_of_the_plane_T": 1.7, "spin_magnetisation_T": 0.64, "orbital_moments_μB": {"spins along c": {"Cr": -0.016, "Ti": -0.006}, "spins along a": {"Cr": -0.019, "Ti": -0.009}}}, "ground_state": {"method": "r²SCAN", "program": "dft", "energy_above_hull_meV_per_atom": 29, "magnetic_order": "ferrimagnetic"}, "notes_on_the_results": {"notes": ["Spin–orbit coupling is added to the collinear state by second variation. In r²SCAN the spin moments within atomic spheres are Cr 2.22, Ti −0.41 μB. The magnetic atoms are taken to be those of Cr.", "The spins lie in the plane at right angles to c. Along c they cost 0.102 meV per magnetic atom more, so K = −0.44 MJ/m³.", "In meV per magnetic atom, the energy along a less that along c is made of −0.032 from spin–orbit coupling in second variation with smearing, +0.000 from removing the smearing and −0.070 from the dipolar fields between the atoms (without a sample's shape). Half the change in each element's spin–orbit energy is Cr −0.027, Ti −0.004, N −0.001. That splits what two elements cause together equally between them, and would add up to the first part if second order were exact.", "Orbital moments are means over a site's atoms, projected on orthogonalised (Löwdin) atomic orbitals, in second variation, and positive where parallel to the atom's spin.", "As a magnet it has no easy axis, and so no magnetic hardness.", "The dipolar part is summed over the spin density of the run without spin–orbit coupling. It leaves out each atom's field on itself, taking an atom to be all the points that lie nearest to it. With touching spheres as the atoms, it would be −0.068 meV per magnetic atom, in place of −0.070.", "In its projected form, r²SCAN sees the spin density only along the direction that is being tested, so a tilt of the spins away from that direction has no exchange field.", "The finest k-mesh has 10,584 points. The directions' energies are summed on it by tetrahedra, which have no smearing but converge more slowly with the k-mesh. The density, the spin and orbital moments and the elements' shares have a Gaussian smearing of 0.1 eV. The PAW data and the cutoff, of 561 eV, are the defaults of the DFT code."]}, "run_times": {"this_property": ["r²SCAN single point (4 atoms, 1,323 k-points, spin-polarised): 14 s on 4 vCPUs (Intel Xeon).", "NumPy and SciPy, dipolar sum over the spin density: 2 s on 4 vCPUs (Intel Xeon).", "r²SCAN single point with force-theorem magnetic anisotropy, continued from the converged state (4 atoms, 1,323 k-points, 10,584-point k-mesh for the non-self-consistent bands, spin-polarised): 83 s on 4 vCPUs (Intel Xeon).", "Together these used 6.6 vCPU-minutes."]}}